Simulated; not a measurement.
{"formula": "SrRhPdAl5", "space_group": "Imm2", "property": "plasma frequency and Fermi velocity", "method": {"name": "r²SCAN", "program": "The DFT code and BoltzTraP2 26.3.1", "known_error": "In our tests on 28 metals, its plasma frequencies missed the measured ones by 13% in the median and were mostly too high, most of all in the magnets Fe and FeSn, at 1.7 and 2.6 times the measured."}, "notes": ["BoltzTraP2 interpolated the bands from 560 irreducible k-points. The sums over the Fermi surface are at 300 K, without spin–orbit coupling. The plasma frequency is Drude's, unscreened. All electrons are taken to have one mean free path λ, which isn't calculated. Correlations that make electrons heavier are left out."], "values": {"plasma_frequency_eV": 4.92, "rms_fermi_velocity_1e5_m_per_s": 6.62, "resistivity_times_mean_free_path_1e-16_ohm_m2": 14.1, "lowest_plasma_frequency_eV": 4.0, "highest_plasma_frequency_eV": 5.66, "resistivity_times_mean_free_path_along_best_axis_1e-16_ohm_m2": 11.0, "resistivity_times_mean_free_path_along_worst_axis_1e-16_ohm_m2": 19.8}, "structure": {"cell": {"a": 4.113, "b": 7.312, "c": 10.004}, "sites": [["Sr", "2a", 0, 0, 0], ["Rh", "2b", 0, 0.5, 0.2336], ["Pd", "2b", 0, 0.5, 0.7614], ["Al", "2b", 0, 0.5, 0.9994], ["Al", "4d", 0, 0.185, 0.659], ["Al", "4d", 0, 0.1914, 0.3418]], "relaxed_in": "r²SCAN", "starting_structure": "a calculated one from the Open Quantum Materials Database"}, "ground_state": {"method": "r²SCAN", "program": "dft", "energy_above_hull_meV_per_atom": 21, "magnetic_order": "none"}, "notes_on_the_results": {"notes": ["The plasma frequency is 5.66 eV along a, 4.95 along c and 4.00 along b, with a root mean square of 4.92. On their own k-mesh, these sums have 0.40 states per eV and atom at the Fermi level.", "The resistivity times λ is 11.0 × 10⁻¹⁶ Ω m² along a, 14.1 along c and 19.8 along b, with a harmonic mean of 14.1."]}, "run_times": {"this_property": ["r²SCAN single point with band energies (8 atoms, 288 k-points, bands at 98 k-points): 28 s on 4 vCPUs (AMD EPYC).", "r²SCAN single point with band energies, 4 runs (8 atoms, 288 k-points): from 14 s (bands at 244 k-points) to 18 s (bands at 320 k-points) on 16 vCPUs (AMD EPYC), summing to 62 s.", "BoltzTraP2, band interpolation and Boltzmann transport, 3 runs (8 atoms, 5 bands): from 6 s (244 irreducible k-points) to 9 s (560 irreducible k-points) on 4 vCPUs (AMD EPYC), summing to 22 s.", "Together these used 20 vCPU-minutes."]}}